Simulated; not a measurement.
{"material": "amorphous Sc₀.₅Zr₀.₅O₁.₅N₀.₁₇ on GaN", "family": "amorphous insulators on GaN and silicon carbide", "design": {"channel": "GaN", "host": "Sc", "guest": "Zr", "share": 0.5, "nitrogen": 0.1}, "what": "one cell of amorphous Sc₀.₅Zr₀.₅O₁.₅N₀.₁₇", "formula": "Sc19Zr19N7O56", "method": "Quenched from the melt with the learned potential PET-MAD, which also gave the vibrations, and relaxed with its cell in r²SCAN (our DFT code). The gap with vibrations is from one snapshot, so its difference from the gap at rest is noisy. A gap is at Γ. It passes over one filled level for every 20 anions, and up to as many empty ones that are spread over fewer than ten atoms. The optical permittivity is from r²SCAN in VASP.", "check_against_measurements": {"summary": "Barriers for holes were compared with 18 photoemission values from three groups, mostly of simple oxides on GaN. A change of insulator within one group's values was 0.63 eV off, against 1.03 eV for predicting no change, but among the metal oxides alone it was hardly better than predicting no change. Barriers for electrons failed the same check (1.6 eV off, no better than no change), and oxynitrides, the interface's own dipole and the other properties are unchecked.", "properties": {"barrier for holes": {"bar": "missed, with an error in a change of 0.63 eV, where 0.5 was allowed and predicting no change gives 1.03", "least_change_taken_as_resolved": "0.65 eV"}}, "failed": {"barrier for electrons": "an error in a change of 1.63 eV, against a bar of 0.50 and 1.60 for predicting no change"}}, "known_limit": "Against 12 measured cases on GaN and SiC, ten of this method's conduction edges were within about 0.8 eV, as often high as low. MgO's was about 3 eV too low, and that of an oxide of Al and Ti 1.5 eV too high. So a change in the barrier for electrons between insulators was no better than predicting none.", "caveats": ["By our own rule, a cell is partly crystallised if its cations' strongest Bragg peak is over half a perfect crystal's. Glassy ones have 0.15 to 0.4 of it, and some lie between.", "The hybrid's gaps of these glasses can miss those of real films by about 2 eV either way. Silica's is 9.9 eV against a measured 8.9 (Afanas'ev and Stesmans, 2000), and MgO's barriers on GaN are 2.3 eV for holes and 0.1 for electrons, against a measured 1.2 and 2.8 (Supardan and colleagues, 2019)."], "quench_ps": 13.8, "partly_crystallised": false, "density_g_cm3": 4.577, "optical_permittivity_zz": 4.756, "gap_ev": {"r2scan": 3.419, "hse06": 4.337, "dielectric_dependent_pbe0": 4.759, "dielectric_dependent_pbe0_with_vibrations": 4.652}, "cations": {"Sc": {"anions_around": 5.684, "median_bond_angstrom": 2.113}, "Zr": {"anions_around": 6.263, "median_bond_angstrom": 2.134}}, "largest_force_left_ev_angstrom": 0.052, "structure_from_learned_potential": {"lattice_angstrom": [[10.957, 0.0, 0.0], [0.0, 10.957, 0.0], [0.0, 0.0, 10.957]], "sites_fractional": [["Sc", 0.8869, 0.9099, 0.576], ["Sc", 0.9168, 0.2413, 0.6119], ["O", 0.2561, 0.531, 0.4704], ["Zr", 0.104, 0.6345, 0.3563], ["Zr", 0.9984, 0.9981, 0.8186], ["O", 0.0296, 0.5706, 0.5089], ["O", 0.6441, 0.1062, 0.3228], ["Zr", 0.8866, 0.4536, 0.2285], ["O", 0.057, 0.9374, 0.6482], ["O", 0.1859, 0.1176, 0.1898], ["Sc", 0.1517, 0.4537, 0.0775], ["N", 0.3563, 0.0264, 0.3727], ["O", 0.0683, 0.4566, 0.286], ["Zr", 0.9037, 0.6681, 0.9903], ["Zr", 0.4513, 0.9494, 0.5237], ["Sc", 0.1845, 0.1464, 0.0037], ["Zr", 0.4383, 0.646, 0.853], ["O", 0.5088, 0.424, 0.5907], ["O", 0.245, 0.2943, 0.4172], ["O", 0.0946, 0.6377, 0.051], ["Sc", 0.9929, 0.357, 0.855], ["O", 0.5069, 0.4343, 0.8469], ["O", 0.0754, 0.7079, 0.7059], ["O", 0.6149, 0.1837, 0.821], ["O", 0.7054, 0.4382, 0.3115], ["Zr", 0.8552, 0.2153, 0.0671], ["O", 0.3913, 0.8489, 0.1794], ["N", 0.521, 0.8281, 0.8631], ["Sc", 0.4019, 0.5916, 0.5711], ["O", 0.369, 0.7681, 0.4983], ["Zr", 0.6745, 0.3635, 0.7789], ["Zr", 0.3382, 0.3482, 0.8474], ["N", 0.2761, 0.6239, 0.244], ["Zr", 0.6699, 0.782, 0.7271], ["Zr", 0.6536, 0.4902, 0.4895], ["O", 0.8299, 0.0469, 0.1582], ["O", 0.0254, 0.0714, 0.3477], ["O", 0.7935, 0.5435, 0.0931], ["N", 0.9714, 0.5575, 0.8606], ["Zr", 0.0704, 0.255, 0.2904], ["Zr", 0.7736, 0.7488, 0.3091], ["O", 0.8131, 0.3251, 0.891], ["O", 0.61, 0.712, 0.2115], ["O", 0.9773, 0.8424, 0.9399], ["Sc", 0.169, 0.9658, 0.3199], ["O", 0.4662, 0.1583, 0.1659], ["O", 0.11, 0.8607, 0.1836], ["O", 0.3716, 0.1777, 0.9263], ["O", 0.2978, 0.6524, 0.7125], ["O", 0.728, 0.2728, 0.6264], ["Sc", 0.6039, 0.2768, 0.2513], ["O", 0.618, 0.9183, 0.6155], ["Sc", 0.1324, 0.4035, 0.5456], ["Zr", 0.3462, 0.4574, 0.309], ["O", 0.3235, 0.9246, 0.6721], ["O", 0.4694, 0.3012, 0.3763], ["Sc", 0.4414, 0.7299, 0.3212], ["O", 0.8106, 0.8036, 0.1209], ["N", 0.9996, 0.3997, 0.6759], ["Sc", 0.1528, 0.6416, 0.8572], ["O", 0.5433, 0.6518, 0.6916], ["O", 0.7476, 0.7302, 0.8954], ["O", 0.0153, 0.2839, 0.4658], ["O", 0.4902, 0.5653, 0.3992], ["O", 0.1318, 0.8087, 0.4342], ["O", 0.714, 0.6515, 0.4501], ["O", 0.9862, 0.1731, 0.7681], ["Sc", 0.3338, 0.1923, 0.2833], ["Zr", 0.9308, 0.5779, 0.6723], ["Sc", 0.9556, 0.929, 0.101], ["Zr", 0.5098, 0.9891, 0.2406], ["O", 0.5329, 0.6327, 0.0103], ["O", 0.8446, 0.8932, 0.3865], ["O", 0.2841, 0.517, 0.9215], ["O", 0.2879, 0.7664, 0.9251], ["N", 0.8707, 0.2605, 0.2641], ["O", 0.9253, 0.6435, 0.2859], ["O", 0.5866, 0.978, 0.0641], ["O", 0.8267, 0.0843, 0.5335], ["O", 0.2496, 0.343, 0.1856], ["Sc", 0.5478, 0.1485, 0.9914], ["Sc", 0.2405, 0.7543, 0.1103], ["Sc", 0.3501, 0.928, 0.8512], ["Zr", 0.1951, 0.802, 0.6086], ["O", 0.1878, 0.0048, 0.8904], ["O", 0.5553, 0.8734, 0.3781], ["O", 0.1679, 0.3156, 0.9289], ["O", 0.82, 0.9723, 0.749], ["N", 0.9865, 0.3553, 0.0855], ["O", 0.9925, 0.092, 0.9984], ["Sc", 0.6746, 0.0938, 0.6662], ["Sc", 0.6116, 0.5373, 0.144], ["O", 0.749, 0.5038, 0.6594], ["Sc", 0.4088, 0.2731, 0.5464], ["O", 0.4857, 0.4237, 0.1813], ["Zr", 0.6267, 0.7979, 0.0225], ["Zr", 0.8297, 0.087, 0.3421], ["O", 0.6711, 0.2554, 0.0774], ["O", 0.4954, 0.1212, 0.5932], ["O", 0.8316, 0.7477, 0.6421], ["O", 0.2841, 0.3382, 0.6756]]}, "structure_after_r2scan": {"lattice_angstrom": [[10.77, 0.04, -0.276], [0.04, 10.959, 0.365], [-0.276, 0.365, 11.03]], "sites_fractional": [["Sc", 0.864, 0.8987, 0.5733], ["Sc", 0.9113, 0.2399, 0.5673], ["O", 0.2772, 0.5204, 0.4772], ["Zr", 0.126, 0.6404, 0.3662], ["Zr", 0.9866, 0.9932, 0.8046], ["O", 0.0722, 0.6193, 0.5416], ["O", 0.6462, 0.1028, 0.3146], ["Zr", 0.8833, 0.4596, 0.2711], ["O", 0.037, 0.9398, 0.6345], ["O", 0.1793, 0.1373, 0.1828], ["Sc", 0.1338, 0.4414, 0.0571], ["N", 0.3586, 0.0281, 0.3496], ["O", 0.0616, 0.4519, 0.3628], ["Zr", 0.9042, 0.6605, 0.9875], ["Zr", 0.4423, 0.9423, 0.5147], ["Sc", 0.1714, 0.1237, 0.9978], ["Zr", 0.4242, 0.6801, 0.8555], ["O", 0.5119, 0.4201, 0.6252], ["O", 0.2795, 0.2938, 0.407], ["O", 0.1035, 0.6329, 0.0443], ["Sc", 0.9852, 0.3371, 0.8155], ["O", 0.5118, 0.3573, 0.8827], ["O", 0.0477, 0.7302, 0.7265], ["O", 0.6329, 0.1659, 0.8147], ["O", 0.6955, 0.4357, 0.2934], ["Zr", 0.8585, 0.2356, 0.0569], ["O", 0.42, 0.8428, 0.1546], ["N", 0.5124, 0.8494, 0.8631], ["Sc", 0.4129, 0.5964, 0.583], ["O", 0.3767, 0.7647, 0.4938], ["Zr", 0.661, 0.3548, 0.7636], ["Zr", 0.3271, 0.3389, 0.8518], ["N", 0.2853, 0.639, 0.2566], ["Zr", 0.6672, 0.7931, 0.7445], ["Zr", 0.6569, 0.4547, 0.4885], ["O", 0.845, 0.0737, 0.1591], ["O", 0.0308, 0.0708, 0.348], ["O", 0.805, 0.5507, 0.108], ["N", 0.9693, 0.5432, 0.8603], ["Zr", 0.0755, 0.2577, 0.318], ["Zr", 0.7928, 0.7341, 0.3052], ["O", 0.8169, 0.3232, 0.8852], ["O", 0.6204, 0.6931, 0.2187], ["O", 0.9622, 0.8444, 0.9426], ["Sc", 0.1728, 0.9708, 0.3064], ["O", 0.4664, 0.1747, 0.1542], ["O", 0.1255, 0.8886, 0.153], ["O", 0.3605, 0.149, 0.9151], ["O", 0.2838, 0.6551, 0.7098], ["O", 0.7102, 0.2776, 0.6024], ["Sc", 0.6066, 0.2779, 0.2555], ["O", 0.6112, 0.9168, 0.6065], ["Sc", 0.138, 0.4077, 0.5482], ["Zr", 0.3578, 0.4622, 0.3155], ["O", 0.309, 0.9203, 0.6565], ["O", 0.5145, 0.3272, 0.4082], ["Sc", 0.4568, 0.7298, 0.3217], ["O", 0.8015, 0.8186, 0.1284], ["N", 0.9777, 0.405, 0.6439], ["Sc", 0.148, 0.6408, 0.8561], ["O", 0.5385, 0.6569, 0.7178], ["O", 0.7353, 0.7299, 0.9152], ["O", 0.0792, 0.2431, 0.5042], ["O", 0.5136, 0.5725, 0.4226], ["O", 0.1371, 0.8204, 0.4204], ["O", 0.7987, 0.5781, 0.4255], ["O", 0.9579, 0.1681, 0.7406], ["Sc", 0.3313, 0.2025, 0.2603], ["Zr", 0.9228, 0.5845, 0.6642], ["Sc", 0.9453, 0.9361, 0.0914], ["Zr", 0.5116, 0.9956, 0.2321], ["O", 0.518, 0.6391, 0.0121], ["O", 0.8422, 0.8818, 0.3882], ["O", 0.2783, 0.5032, 0.9155], ["O", 0.2749, 0.7782, 0.9162], ["N", 0.8743, 0.2697, 0.3518], ["O", 0.9605, 0.6581, 0.2661], ["O", 0.5942, 0.9946, 0.0615], ["O", 0.8144, 0.0757, 0.5318], ["O", 0.2354, 0.3722, 0.1955], ["Sc", 0.5512, 0.1712, 0.9801], ["Sc", 0.2446, 0.7607, 0.1019], ["Sc", 0.344, 0.9603, 0.8298], ["Zr", 0.17, 0.7967, 0.6057], ["O", 0.1705, 0.0021, 0.8704], ["O", 0.5584, 0.8737, 0.3727], ["O", 0.1499, 0.2999, 0.9308], ["O", 0.8022, 0.9493, 0.7467], ["N", 0.9795, 0.3513, 0.1402], ["O", 0.9812, 0.0976, 0.9781], ["Sc", 0.669, 0.0906, 0.6566], ["Sc", 0.616, 0.5281, 0.1329], ["O", 0.7392, 0.4988, 0.6616], ["Sc", 0.411, 0.2762, 0.5525], ["O", 0.4779, 0.4243, 0.1865], ["Zr", 0.6123, 0.8105, 0.0371], ["Zr", 0.8352, 0.0838, 0.3439], ["O", 0.6799, 0.275, 0.0856], ["O", 0.4794, 0.1125, 0.5945], ["O", 0.8, 0.7348, 0.6341], ["O", 0.2789, 0.3351, 0.6796]]}, "run_times": ["r²SCAN and HSE06 on the channel's crystal in our DFT code (4 atoms): 11 s on 16 vCPUs (Intel Xeon).", "melt, quench and vibrations of the glass with PET-MAD, 6 runs (101 atoms): 1,483 to 1,825 s each on 4 vCPUs (AMD EPYC, Intel Xeon).", "r²SCAN relaxation of the glass in our DFT code, 6 runs (101 atoms): 149 to 513 s each on 16 vCPUs (AMD EPYC, Intel Xeon).", "levels of the glass in our DFT code, once with HSE06 and twice with dielectric-dependent PBE0, 6 runs (101 atoms): 210 to 530 s each on 16 vCPUs (AMD EPYC, Intel Xeon).", "melt and quench of the insulator on the channel with PET-MAD, 10 runs (283 atoms): 1,057 to 1,893 s each on 16 vCPUs (AMD EPYC, Intel Xeon).", "r²SCAN relaxation of the stack in our DFT code, 10 runs (373 atoms): 391 to 630 s each on 16 vCPUs (AMD EPYC, Intel Xeon)."]}